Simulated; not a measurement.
{"step": "AlH(CH3)2Cl* → Al(CH3)2Cl* + H*", "face": "Al₃Ta(110)", "about": "Part of a network of reactions for the thermal atomic layer deposition of Al3Ta on itself. The slab was cut from the crystal at rev-vdW-DF2's lattice (a = 3.846, c = 8.550 Å), and is 8.1 Å thick, with its lowest 57% of atoms held and Al outermost. In rev-vdW-DF2 it had the lowest surface energy of 23 endings of 9 low-index faces that aren't polar, each in its smallest cell, at chemical potentials midway between those of the film's equilibria with its two neighbouring solids. In rev-vdW-DF2's tests of this slab with Cl, CO and an adatom, a finer k-mesh than the energies' moved an energy of adsorption by up to 0.01 eV (0.7%), a wider cell (where the site was the same) by 0.01 eV (0.6%), and more held layers by 0.04 eV (2.3%), where the percentages are of those energies' mean size.", "method": "Plane-wave PAW DFT in our DFT code. rev-vdW-DF2 made the structures and vibrations, from starts that learned potentials proposed, and r²SCAN+rVV10, optB88-vdW and RPBE are single points on those structures. optB88-vdW is close kin to rev-vdW-DF2, so their agreement shows little, and RPBE has no dispersion, so it binds large fragments too weakly. A star marks what is adsorbed. Each fragment is alone in its cell on a clean face, where a film that grows is crowded and rough. Energies are electronic, with no zero-point energy unless they say so. The slab is Al66Ta18, with its lowest 48 atoms held, in a cell of 1.40 nm² by 25 Å, with a dipole correction. Its k-mesh is 2×2 shifted for structures and 3×3 for energies, which are extrapolated from a Gaussian smearing of 0.2 eV. Each energy had a search for lower electronic states. rev-vdW-DF2's also tested for a magnet, and the other methods have spin only where it found one. Wavenumbers are with the slab held still, so by the reduced mass the stretch of a bond to one of its atoms is too low, by up to about half where that atom is much the lighter. Reactants and products are each at their lowest found, and apart, from runs that aren't among those timed here. For a metal complex that any cycle doses, a whole silane, H2, O2, O3 and N2O, that is only among the forms in which it lands from the gas. Atoms count as bonded within 1.22 times the sum of their covalent radii plus 0.1 Å, and hollows of different stacking aren't told apart.", "search": "The learned potential PET-MAD began 54 scans and 120 guesses with the bonds half made, and refined the lowest, which it also tried at 72 other places. Another learned potential climbed from 32 copies of the lowest tops. DFT tried 4 of the lowest paths, and a lower one may exist. Moves between sites and conformers are taken to be faster than the step. One calculator jumped between all these structures, which is the likely cause of any warning on its trajectory's energy. This is a second and harder search, whose top is given in place of the first one's.", "known_errors": ["Against 15 barriers of small molecules on Ru, Rh, Ir and NiAl, derived from measurements (three are those of functionals that match molecular beams, one of them RPBE), the mean absolute error was 0.41 eV (46% of the mean size) in rev-vdW-DF2, 0.50 (55%) in r²SCAN+rVV10, 0.35 (39%) in optB88-vdW and 0.16 (18%) in RPBE. On average rev-vdW-DF2 put the 7 from the gas 0.56 eV (77%) too low, the 5 splittings on the surface 0.29 eV (31%) too low and the 3 recombinations 0.28 eV (22%) too high. In rev-vdW-DF2, 29 differences between them of over 0.2 eV (0.87 on average) were 58% off, and 86% had the right sign. So rev-vdW-DF2 missed our pass mark (0.2 eV and 25%, with differences under 50% off and 85% right in sign). RPBE met it. Trends between faces are barely tested. No measured case had a halogen, a precursor or a large ligand, or was on Mo or a silicide.", "In all 26 whole reactions that were checked against tabulated enthalpies (of metal halides, carbonyls and RuO₄), all four methods put the way from the gaseous precursor to the film too far uphill, by a mean 1.6 to 1.9 eV a molecule (47% to 57% of the mean size). Their spread doesn't show this error, and how it's shared among the steps is unknown.", "A random 162 steps were searched again on PET-MAD alone, about three times as hard and from another seed. In rev-vdW-DF2 its top was over 0.1 eV lower (about 14% of a typical barrier) in 24, and that much higher in 11. Only 10 of the lower ones were converged saddles that lead to the products, and those were at most 0.5 eV lower.", "As a test of the program alone, VASP made r²SCAN+rVV10 single points on the same structures for 1099 steps of smaller fragments without spin. Its barriers differed from our DFT code's by a mean 0.004 eV (0.6% of their mean size), and by at most 0.03."], "outcome": "The top is a saddle that was converged on DFT's forces, with a negative curvature along its mode. DFT relaxations from its two sides gave the structures before and after it. Those could stop at 0.05 eV/Å, so either may be a shelf and no true minimum.", "reaction_energy_eV": {"rev-vdW-DF2": 0.06, "r²SCAN+rVV10": -0.07, "optB88-vdW": 0.21, "RPBE": 0.31, "range": "0.38 eV, 234% of their mean size (0.28 eV without RPBE)", "signs": "differ"}, "in_rev-vdW-DF2": {"apart": {"AlH(CH3)2Cl*": "Cl to 1 Al; H to 1 Al", "Al(CH3)2Cl*": "Al to 3 Al and 1 Ta; C to 1 Al; Cl to 1 Al", "H*": "H to 2 Al"}, "along_the_path": {"before": {"eV_against_the_top_on_the_structures_mesh": -0.07, "parting_Al1–H11_Å": 1.83, "bonded": "Al to 2 Al and 1 Ta; C to 1 Al; Cl to 1 Al; H to 1 Al and 1 Ta"}, "top": {"eV_against_the_top_on_the_structures_mesh": 0.0, "parting_Al1–H11_Å": 2.15, "bonded": "Al to 2 Al and 1 Ta; C to 1 Al; Cl to 1 Al; H to 1 Al and 1 Ta"}, "after": {"eV_against_the_top_on_the_structures_mesh": 0.0, "parting_Al1–H11_Å": 2.31, "bonded": "Al to 3 Al and 1 Ta; C to 1 Al; Cl to 1 Al; H to 2 Al and 1 Ta"}}, "at_the_top": {"bonds_to_the_slab_Å": {"Al1–Al(s)": [2.63, 2.99], "Al1–Ta(s)": [2.85], "C6–Al(s)": [2.25], "Cl10–Al(s)": [2.44], "H11–Ta(s)": [1.87], "H11–Al(s)": [1.87]}, "own_bonds_Å": {"Al1–C2": 1.98, "Al1–C6": 2.16, "Al1–Cl10": 2.34}, "bader_charge_e": -1.47, "bader_charges_e": {"Al1": 1.8, "C2": -0.7, "C6": -0.89, "Cl10": -0.88}, "work_function_eV": {"clean": 4.01, "with_it": 4.01}, "d_band_centre_of_the_bonded_atoms_when_clean_eV": 0.47, "largest_move_of_a_slab_atom_Å": 0.16, "wavenumbers_cm-1": "96i 62 89 98 125 160 160 167 176 199 231 269 317 411 546 589 632 643 674 800 1184 1201 1384 1386 1396 1398 1455 2900 2908 2951 2977 2981 3005", "structure_Å": "Al1 0.00 0.00 1.62; C2 1.56 0.13 2.84; H3 1.90 1.18 2.99; H4 1.28 -0.25 3.84; H5 2.43 -0.44 2.50; C6 -1.35 1.51 2.37; H7 -1.42 2.61 2.34; H8 -0.77 1.34 3.30; H9 -2.36 1.12 2.54; Cl10 -1.15 -1.86 2.45; H11 1.43 -0.77 0.21; Ta(s) 0.25 -0.35 -1.19; Al(s) -1.18 1.84 0.15; Al(s) 1.62 1.87 -0.05; Al(s) -1.18 -2.53 0.11; Al(s) 1.58 -2.61 -0.05"}}, "run_times": ["a search for a fragment's poses with the learned potential PET-MAD (95 atoms): 1,590 s on 16 vCPUs (Intel Xeon).", "a search for a step's saddles with the learned potential PET-MAD (95 atoms): 2,060 s on 16 vCPUs (Intel Xeon).", "rev-vdW-DF2 search for a saddle and its ends in our DFT code, with the learned potential PET-MAD choosing the steps, 2 runs (95 atoms): 502 to 2,279 s each on 16 vCPUs (Intel Xeon).", "rev-vdW-DF2 relaxation of a slab in our DFT code (84 atoms): 35 s on 16 vCPUs (AMD EPYC).", "rev-vdW-DF2 single point on a slab in our DFT code, with a search for lower electronic states, 3 runs (84 to 95 atoms): 18 to 279 s each on 16 vCPUs (AMD EPYC).", "r²SCAN+rVV10 single point on a slab in our DFT code, with a search for lower electronic states, 2 runs (84 to 95 atoms): 126 to 242 s each on 16 vCPUs (AMD EPYC, Intel Xeon).", "optB88-vdW single point on a slab in our DFT code, with a search for lower electronic states, 2 runs (84 to 95 atoms): 29 to 48 s each on 16 vCPUs (AMD EPYC).", "RPBE single point on a slab in our DFT code, with a search for lower electronic states, 2 runs (84 to 95 atoms): 28 to 99 s each on 16 vCPUs (AMD EPYC, Intel Xeon).", "searches for saddles and their ends with a learned potential, and not DFT (95 atoms): 25 s on one shared H100.", "rev-vdW-DF2 force constants of an adsorbate by finite differences in our DFT code, 2 runs (95 atoms): 565 to 899 s each on 16 vCPUs (AMD EPYC, Intel Xeon)."]}